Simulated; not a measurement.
{"material": "amorphous HfMgO₃ on 4H-SiC", "family": "amorphous insulators on GaN and silicon carbide", "design": {"channel": "4H-SiC", "host": "Hf", "guest": "Mg", "share": 0.5, "nitrogen": 0}, "what": "one cell of amorphous HfMgO₃", "formula": "Hf22Mg22O66", "method": "Quenched from the melt with the learned potential PET-MAD, which also gave the vibrations, and relaxed with its cell in r²SCAN (our DFT code). The gap with vibrations is from one snapshot, so its difference from the gap at rest is noisy. A gap is at Γ. It passes over one filled level for every 20 anions, and up to as many empty ones that are spread over fewer than ten atoms. The optical permittivity is from r²SCAN in VASP.", "check_against_measurements": {"summary": "Barriers for holes were compared with 18 photoemission values from three groups, mostly of simple oxides on GaN. A change of insulator within one group's values was 0.63 eV off, against 1.03 eV for predicting no change, but among the metal oxides alone it was hardly better than predicting no change. Barriers for electrons failed the same check (1.6 eV off, no better than no change), and oxynitrides, the interface's own dipole and the other properties are unchecked.", "properties": {"barrier for holes": {"bar": "missed, with an error in a change of 0.63 eV, where 0.5 was allowed and predicting no change gives 1.03", "least_change_taken_as_resolved": "0.65 eV"}}, "failed": {"barrier for electrons": "an error in a change of 1.63 eV, against a bar of 0.50 and 1.60 for predicting no change"}}, "known_limit": "Against 12 measured cases on GaN and SiC, ten of this method's conduction edges were within about 0.8 eV, as often high as low. MgO's was about 3 eV too low, and that of an oxide of Al and Ti 1.5 eV too high. So a change in the barrier for electrons between insulators was no better than predicting none.", "caveats": ["By our own rule, a cell is partly crystallised if its cations' strongest Bragg peak is over half a perfect crystal's. Glassy ones have 0.15 to 0.4 of it, and some lie between.", "The hybrid's gaps of these glasses can miss those of real films by about 2 eV either way. Silica's is 9.9 eV against a measured 8.9 (Afanas'ev and Stesmans, 2000), and MgO's barriers on GaN are 2.3 eV for holes and 0.1 for electrons, against a measured 1.2 and 2.8 (Supardan and colleagues, 2019)."], "quench_ps": 14.7, "partly_crystallised": false, "density_g_cm3": 6.969, "optical_permittivity_zz": 3.647, "gap_ev": {"r2scan": 4.294, "hse06": 5.322, "dielectric_dependent_pbe0": 6.292, "dielectric_dependent_pbe0_with_vibrations": 6.124}, "cations": {"Hf": {"anions_around": 6.682, "median_bond_angstrom": 2.126}, "Mg": {"anions_around": 4.864, "median_bond_angstrom": 2.031}}, "largest_force_left_ev_angstrom": 0.043, "structure_from_learned_potential": {"lattice_angstrom": [[10.957, 0.0, 0.0], [0.0, 10.957, 0.0], [0.0, 0.0, 10.957]], "sites_fractional": [["Hf", 0.5268, 0.8957, 0.5942], ["O", 0.4615, 0.5335, 0.8061], ["O", 0.4036, 0.3799, 0.5923], ["Hf", 0.7973, 0.3453, 0.5959], ["O", 0.8822, 0.3076, 0.9547], ["O", 0.8355, 0.7775, 0.4771], ["O", 0.4854, 0.7328, 0.0119], ["Mg", 0.0955, 0.3183, 0.5948], ["O", 0.7539, 0.6985, 0.2636], ["O", 0.2519, 0.5246, 0.2906], ["O", 0.8441, 0.218, 0.172], ["O", 0.8388, 0.5067, 0.0917], ["O", 0.2882, 0.2739, 0.2244], ["O", 0.6115, 0.3941, 0.9538], ["Mg", 0.5732, 0.7776, 0.8489], ["Hf", 0.6674, 0.039, 0.0803], ["Mg", 0.8775, 0.6031, 0.5099], ["O", 0.6945, 0.1357, 0.9296], ["Hf", 0.3818, 0.7025, 0.4218], ["Mg", 0.261, 0.0182, 0.5512], ["O", 0.6626, 0.0507, 0.2917], ["Hf", 0.5119, 0.2381, 0.5967], ["Hf", 0.7289, 0.3582, 0.0972], ["O", 0.1776, 0.3762, 0.7511], ["Mg", 0.1541, 0.9935, 0.9925], ["O", 0.0551, 0.848, 0.9324], ["O", 0.6625, 0.6264, 0.9117], ["O", 0.1816, 0.3761, 0.4553], ["O", 0.7441, 0.4925, 0.5079], ["Mg", 0.841, 0.6021, 0.8964], ["Mg", 0.6435, 0.4854, 0.7914], ["O", 0.0557, 0.3479, 0.2008], ["O", 0.5809, 0.2143, 0.1281], ["O", 0.8613, 0.9963, 0.7751], ["Hf", 0.0504, 0.0583, 0.7272], ["Hf", 0.8726, 0.8793, 0.9263], ["O", 0.0068, 0.4827, 0.6019], ["Mg", 0.0345, 0.6471, 0.716], ["O", 0.1296, 0.1459, 0.5886], ["O", 0.9837, 0.9508, 0.5856], ["O", 0.3717, 0.7628, 0.2531], ["Mg", 0.9907, 0.0991, 0.4626], ["Hf", 0.4743, 0.5283, 0.9877], ["O", 0.2924, 0.572, 0.0204], ["O", 0.8815, 0.7483, 0.7719], ["Hf", 0.4024, 0.1862, 0.1026], ["Hf", 0.7138, 0.8777, 0.3578], ["Mg", 0.6504, 0.5288, 0.3378], ["Mg", 0.1978, 0.7265, 0.2146], ["O", 0.12, 0.3452, 0.9793], ["Hf", 0.1584, 0.6875, 0.9545], ["O", 0.2475, 0.8361, 0.0559], ["O", 0.0359, 0.7011, 0.5512], ["Mg", 0.5802, 0.2476, 0.8638], ["Hf", 0.1287, 0.5557, 0.4553], ["Hf", 0.0324, 0.8422, 0.4291], ["O", 0.2106, 0.6753, 0.7786], ["Hf", 0.3609, 0.4037, 0.412], ["O", 0.6854, 0.8734, 0.9566], ["O", 0.7323, 0.3812, 0.2811], ["O", 0.2146, 0.9784, 0.7434], ["O", 0.0137, 0.7995, 0.2437], ["O", 0.094, 0.6072, 0.1177], ["O", 0.2839, 0.1243, 0.9684], ["O", 0.4459, 0.0619, 0.5419], ["O", 0.9406, 0.2449, 0.7122], ["O", 0.4373, 0.193, 0.7739], ["O", 0.0301, 0.1106, 0.9063], ["O", 0.6919, 0.9644, 0.5315], ["O", 0.8294, 0.4668, 0.7688], ["O", 0.3717, 0.3577, 0.0189], ["O", 0.5882, 0.547, 0.1424], ["Mg", 0.2907, 0.8168, 0.7187], ["O", 0.6499, 0.7915, 0.6866], ["Mg", 0.3901, 0.037, 0.8467], ["Mg", 0.8443, 0.1639, 0.8504], ["Mg", 0.4993, 0.0894, 0.3598], ["O", 0.2911, 0.5815, 0.5401], ["O", 0.1853, 0.732, 0.3902], ["Mg", 0.9196, 0.3735, 0.3123], ["Mg", 0.2708, 0.2829, 0.8752], ["O", 0.6074, 0.8648, 0.1815], ["O", 0.4816, 0.5465, 0.3939], ["O", 0.8552, 0.7285, 0.0366], ["O", 0.4856, 0.0193, 0.0172], ["O", 0.9639, 0.549, 0.3514], ["O", 0.3772, 0.0408, 0.2317], ["O", 0.4487, 0.8858, 0.7704], ["Hf", 0.0005, 0.3945, 0.8299], ["Hf", 0.2115, 0.4302, 0.1326], ["O", 0.1444, 0.9973, 0.403], ["O", 0.0926, 0.0747, 0.1483], ["Mg", 0.7469, 0.2045, 0.345], ["O", 0.892, 0.9749, 0.3591], ["Hf", 0.003, 0.224, 0.0747], ["O", 0.9089, 0.26, 0.4515], ["Hf", 0.6672, 0.7091, 0.0868], ["Hf", 0.9242, 0.6365, 0.1896], ["Mg", 0.3181, 0.5023, 0.702], ["Hf", 0.8129, 0.8646, 0.6411], ["O", 0.5508, 0.802, 0.4328], ["O", 0.4622, 0.2551, 0.4047], ["O", 0.0223, 0.572, 0.8811], ["O", 0.6452, 0.3194, 0.7118], ["Hf", 0.4203, 0.8709, 0.1191], ["O", 0.6787, 0.2282, 0.5115], ["O", 0.3476, 0.8388, 0.5517], ["Mg", 0.213, 0.1059, 0.2764], ["Mg", 0.9642, 0.9659, 0.2002], ["O", 0.8524, 0.992, 0.0709]]}, "structure_after_r2scan": {"lattice_angstrom": [[10.949, -0.015, -0.046], [-0.015, 10.811, -0.153], [-0.046, -0.153, 11.11]], "sites_fractional": [["Hf", 0.5275, 0.8915, 0.594], ["O", 0.4617, 0.5307, 0.8071], ["O", 0.4007, 0.3784, 0.5919], ["Hf", 0.7991, 0.3462, 0.5968], ["O", 0.8799, 0.307, 0.955], ["O", 0.8369, 0.7768, 0.4761], ["O", 0.4875, 0.7292, 0.0111], ["Mg", 0.1003, 0.3221, 0.596], ["O", 0.757, 0.7017, 0.2617], ["O", 0.2547, 0.526, 0.2941], ["O", 0.8405, 0.2245, 0.1733], ["O", 0.8361, 0.5121, 0.0856], ["O", 0.2894, 0.2771, 0.225], ["O", 0.61, 0.3905, 0.9514], ["Mg", 0.5745, 0.7758, 0.8478], ["Hf", 0.6694, 0.0399, 0.0799], ["Mg", 0.8812, 0.6033, 0.5102], ["O", 0.6924, 0.1317, 0.9299], ["Hf", 0.3799, 0.6994, 0.4157], ["Mg", 0.2615, 0.018, 0.5531], ["O", 0.661, 0.0518, 0.295], ["Hf", 0.511, 0.2373, 0.5964], ["Hf", 0.722, 0.3664, 0.0998], ["O", 0.1768, 0.3757, 0.7551], ["Mg", 0.1533, 0.9948, 0.9945], ["O", 0.0561, 0.8471, 0.9316], ["O", 0.6666, 0.6253, 0.9097], ["O", 0.1793, 0.3727, 0.452], ["O", 0.7445, 0.4956, 0.5148], ["Mg", 0.8439, 0.6037, 0.8942], ["Mg", 0.6451, 0.4807, 0.7942], ["O", 0.0538, 0.3527, 0.1986], ["O", 0.5817, 0.2165, 0.131], ["O", 0.8603, 0.9956, 0.7752], ["Hf", 0.0505, 0.0599, 0.7266], ["Hf", 0.8742, 0.8813, 0.9257], ["O", 0.0081, 0.4847, 0.5962], ["Mg", 0.0347, 0.6437, 0.7156], ["O", 0.1312, 0.1473, 0.5928], ["O", 0.9807, 0.9545, 0.5842], ["O", 0.3702, 0.7667, 0.2526], ["Mg", 0.989, 0.1019, 0.4661], ["Hf", 0.4729, 0.5262, 0.9854], ["O", 0.2923, 0.5703, 0.0201], ["O", 0.8816, 0.7463, 0.771], ["Hf", 0.403, 0.1855, 0.1035], ["Hf", 0.7144, 0.8789, 0.3591], ["Mg", 0.6533, 0.5351, 0.3503], ["Mg", 0.1945, 0.7368, 0.2142], ["O", 0.1205, 0.3425, 0.982], ["Hf", 0.1607, 0.6857, 0.9541], ["O", 0.2484, 0.8372, 0.0557], ["O", 0.0403, 0.7064, 0.5547], ["Mg", 0.5787, 0.2417, 0.8612], ["Hf", 0.129, 0.5565, 0.4545], ["Hf", 0.0309, 0.843, 0.4295], ["O", 0.2132, 0.6704, 0.7803], ["Hf", 0.3592, 0.4005, 0.4126], ["O", 0.6874, 0.873, 0.9579], ["O", 0.7337, 0.3912, 0.2827], ["O", 0.2142, 0.976, 0.7391], ["O", 0.0149, 0.8024, 0.243], ["O", 0.0961, 0.6081, 0.1171], ["O", 0.2844, 0.1221, 0.9683], ["O", 0.4469, 0.0589, 0.542], ["O", 0.9409, 0.2426, 0.7117], ["O", 0.4342, 0.1901, 0.7719], ["O", 0.0302, 0.111, 0.9056], ["O", 0.6916, 0.9643, 0.5361], ["O", 0.8324, 0.4632, 0.7684], ["O", 0.3726, 0.3557, 0.0215], ["O", 0.5921, 0.542, 0.136], ["Mg", 0.2891, 0.8115, 0.713], ["O", 0.6504, 0.7889, 0.6861], ["Mg", 0.3858, 0.0334, 0.8444], ["Mg", 0.8372, 0.1657, 0.8453], ["Mg", 0.4961, 0.0829, 0.3606], ["O", 0.292, 0.5812, 0.5388], ["O", 0.1827, 0.7325, 0.3884], ["Mg", 0.9202, 0.3725, 0.3128], ["Mg", 0.2716, 0.2815, 0.8773], ["O", 0.6095, 0.8645, 0.1799], ["O", 0.4821, 0.5431, 0.3929], ["O", 0.8596, 0.7329, 0.0377], ["O", 0.4856, 0.0172, 0.0188], ["O", 0.9638, 0.5528, 0.35], ["O", 0.3756, 0.0407, 0.2297], ["O", 0.4483, 0.8814, 0.7681], ["Hf", 0.0016, 0.3893, 0.8359], ["Hf", 0.2117, 0.432, 0.1341], ["O", 0.143, 0.0001, 0.403], ["O", 0.092, 0.0775, 0.1497], ["Mg", 0.7384, 0.2127, 0.343], ["O", 0.8899, 0.975, 0.3594], ["Hf", 0.9974, 0.2237, 0.0745], ["O", 0.907, 0.2628, 0.4516], ["Hf", 0.672, 0.7068, 0.0845], ["Hf", 0.9265, 0.6368, 0.189], ["Mg", 0.3169, 0.5041, 0.7023], ["Hf", 0.8126, 0.8627, 0.6416], ["O", 0.5511, 0.7993, 0.4306], ["O", 0.4593, 0.2499, 0.4059], ["O", 0.0234, 0.5707, 0.8807], ["O", 0.6485, 0.311, 0.7144], ["Hf", 0.4223, 0.8691, 0.119], ["O", 0.6759, 0.2342, 0.5086], ["O", 0.3482, 0.8351, 0.5498], ["Mg", 0.213, 0.1097, 0.278], ["Mg", 0.9631, 0.9683, 0.2023], ["O", 0.8563, 0.9984, 0.0703]]}, "run_times": ["r²SCAN and HSE06 on the channel's crystal in our DFT code (8 atoms): 8 s on 16 vCPUs (Intel Xeon).", "melt, quench and vibrations of the glass with PET-MAD, 6 runs (110 atoms): 1,648 to 2,528 s each on 4 vCPUs (AMD EPYC).", "r²SCAN relaxation of the glass in our DFT code, 6 runs (110 atoms): 123 to 495 s each on 16 vCPUs (AMD EPYC, Intel Xeon).", "levels of the glass in our DFT code, once with HSE06 and twice with dielectric-dependent PBE0, 6 runs (110 atoms): 381 to 506 s each on 16 vCPUs (AMD EPYC).", "melt and quench of the insulator on the channel with PET-MAD, 10 runs (285 atoms): 693 to 1,690 s each on 16 vCPUs (AMD EPYC, Intel Xeon).", "r²SCAN relaxation of the stack in our DFT code, 10 runs (381 atoms): 191 to 573 s each on 16 vCPUs (AMD EPYC, Intel Xeon)."]}